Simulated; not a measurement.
{"formula": "K2ZnH4", "space_group": "Pnma", "property": "phonon spectrum", "method": {"name": "harmonic phonons by finite displacements in r²SCAN", "program": "The DFT code for the forces and phonopy 4.13 for the interpolation, with our own scripts for the force constants and sums", "known_error": "In our tests of r²SCAN on insulators without moments, the highest optical frequency at Γ, without any longitudinal shift, was typically 1.3% from the measured one (91 crystals) and the entropy at 298 K 1.2% (62), with nine in ten within about 6 and 4%, but one soft polar mode was 30% too low."}, "notes": ["The force constants are from frozen waves at 8 distinct wavevectors, on a superlattice that is at least 11 Å across.", "The LO–TO splitting is from Born charges and ε∞ found by perturbation theory with r²SCAN.", "The optical frequencies at Γ are without the shift of the longitudinal modes.", "The sums over the modes are given whether or not the crystal survives to each temperature, and leave out anharmonicity and thermal expansion.", "An instability between the calculated wavevectors could be missed, as could a weak one to a uniform strain.", "The Debye temperature is that of a Debye spectrum with the same mean frequency, and can lie far from the usual one, which rests on the sound waves.", "The dispersion's lines are in the reciprocal axes of the conventional cell, and run from Γ up to the wave that doubles the primitive cell. A point with * is interpolated, which is least sure for the lowest branches, and can make a real mode imaginary. At ζ = 0 the longitudinal modes have their shift for that direction.", "Wavevectors q are in the reciprocal axes of the conventional cell.", "The remaining notes are on the crystal's structure and ground state.", "The gap in r²SCAN is typically 20 to 30% too narrow, by our tests."], "structure": {"cell": {"a": 7.74, "b": 5.769, "c": 10.156}, "sites": [["K", "4c", 0.0159, 0.25, 0.186], ["K", "4c", 0.3411, 0.25, 0.9064], ["Zn", "4c", 0.2621, 0.25, 0.5813], ["H", "4c", 0.194, 0.25, 0.4276], ["H", "4c", 0.4729, 0.25, 0.5906], ["H", "8d", 0.1842, 0.0181, 0.6534]], "relaxed_in": "r²SCAN", "starting_structure": "a calculated one from the Materials Project"}, "values": {"has_imaginary_modes": false, "highest_frequency_cm-1": 1591, "optical_frequencies_at_gamma_cm-1": [59, 60, 65, 73, 74, 85, 85, 88, 89, 90, 91, 92, 101, 102, 102, 102, 104, 111, 112, 116, 117, 119, 119, 121, 122, 125, 136, 140, 141, 141, 145, 150, 151, 265, 281, 300, 312, 342, 346, 346, 359, 363, 371, 386, 390, 613, 626, 641, 657, 659, 663, 672, 672, 688, 708, 719, 728, 728, 733, 737, 738, 744, 744, 759, 764, 1467, 1480, 1486, 1500, 1506, 1506, 1506, 1508, 1512, 1522, 1526, 1531, 1583, 1588, 1588, 1590], "highest_longitudinal_frequency_at_gamma_cm-1": 1591, "frequencies_at_zone_boundary_cm-1": {"q = (0, 0, 1/2)": [38, 38, 38, 38, 63, 63, 78, 78, 78, 78, 88, 88, 96, 96, 97, 97, 98, 98, 98, 98, 106, 106, 115, 115, 124, 124, 131, 131, 132, 132, 139, 139, 149, 149, 156, 156, 287, 287, 311, 311, 323, 323, 363, 363, 376, 376, 378, 378, 633, 633, 659, 659, 667, 667, 678, 678, 720, 720, 724, 724, 735, 735, 739, 739, 742, 742, 763, 763, 1475, 1475, 1506, 1506, 1506, 1506, 1507, 1507, 1520, 1520, 1537, 1537, 1585, 1585, 1591, 1591], "q = (1/2, 0, 0)": [49, 49, 50, 50, 68, 68, 74, 74, 81, 81, 85, 85, 89, 89, 95, 95, 104, 104, 107, 107, 111, 111, 115, 115, 123, 123, 128, 128, 129, 129, 138, 138, 140, 140, 155, 155, 265, 265, 327, 327, 334, 334, 341, 341, 375, 375, 393, 393, 635, 635, 636, 636, 659, 659, 661, 661, 724, 724, 724, 724, 739, 739, 744, 744, 760, 760, 774, 774, 1472, 1472, 1498, 1498, 1506, 1506, 1507, 1507, 1528, 1528, 1545, 1545, 1585, 1585, 1591, 1591], "q = (1/2, 0, 1/2)": [55, 55, 59, 59, 62, 62, 63, 63, 85, 85, 89, 89, 96, 96, 99, 99, 99, 99, 101, 101, 106, 106, 114, 114, 124, 124, 124, 124, 136, 136, 137, 137, 148, 148, 148, 148, 285, 285, 312, 312, 331, 331, 344, 344, 377, 377, 396, 396, 637, 637, 640, 640, 655, 655, 659, 659, 726, 726, 727, 727, 738, 738, 741, 741, 766, 766, 767, 767, 1476, 1476, 1496, 1496, 1506, 1506, 1507, 1507, 1532, 1532, 1540, 1540, 1585, 1585, 1591, 1591], "q = (0, 1/2, 0)": [64, 64, 65, 65, 76, 76, 77, 77, 84, 84, 84, 84, 91, 91, 97, 97, 98, 98, 100, 100, 109, 109, 109, 109, 124, 124, 127, 127, 135, 135, 138, 138, 140, 140, 153, 153, 302, 302, 316, 316, 354, 354, 373, 373, 382, 382, 397, 397, 630, 630, 669, 669, 681, 681, 693, 693, 702, 702, 712, 712, 743, 743, 745, 745, 751, 751, 753, 753, 1476, 1476, 1478, 1478, 1504, 1504, 1512, 1512, 1537, 1537, 1567, 1567, 1579, 1579, 1579, 1579], "q = (1/2, 1/2, 0)": [66, 66, 66, 66, 78, 78, 78, 78, 86, 86, 86, 86, 94, 94, 94, 94, 102, 102, 102, 102, 116, 116, 116, 116, 119, 119, 119, 119, 132, 132, 132, 132, 147, 147, 147, 147, 324, 324, 324, 324, 362, 362, 362, 362, 380, 380, 380, 380, 645, 645, 645, 645, 666, 666, 666, 666, 730, 730, 730, 730, 739, 739, 739, 739, 759, 759, 759, 759, 1476, 1476, 1476, 1476, 1510, 1510, 1510, 1510, 1552, 1552, 1552, 1552, 1581, 1581, 1581, 1581], "q = (0, 1/2, 1/2)": [67, 67, 71, 71, 72, 72, 75, 75, 81, 81, 84, 84, 92, 92, 94, 94, 98, 98, 100, 100, 110, 110, 117, 117, 119, 119, 123, 123, 127, 127, 138, 138, 144, 144, 159, 159, 288, 288, 328, 328, 349, 349, 373, 373, 383, 383, 398, 398, 624, 624, 666, 666, 687, 687, 689, 689, 699, 699, 728, 728, 731, 731, 748, 748, 750, 750, 754, 754, 1473, 1473, 1479, 1479, 1505, 1505, 1512, 1512, 1538, 1538, 1567, 1567, 1579, 1579, 1579, 1579], "q = (1/2, 1/2, 1/2)": [68, 68, 68, 68, 76, 76, 76, 76, 83, 83, 83, 83, 94, 94, 94, 94, 101, 101, 101, 101, 118, 118, 118, 118, 124, 124, 124, 124, 129, 129, 129, 129, 149, 149, 149, 149, 316, 316, 316, 316, 364, 364, 364, 364, 381, 381, 381, 381, 643, 643, 643, 643, 665, 665, 665, 665, 731, 731, 731, 731, 739, 739, 739, 739, 759, 759, 759, 759, 1476, 1476, 1476, 1476, 1509, 1509, 1509, 1509, 1552, 1552, 1552, 1552, 1581, 1581, 1581, 1581]}, "dispersion_cm-1": {"(ζ, 0, 0)": {"ζ = 0": [0, 0, 0, 59, 60, 65, 73, 74, 85, 85, 89, 90, 90, 91, 92, 101, 102, 102, 103, 104, 111, 113, 116, 117, 119, 119, 121, 122, 131, 136, 139, 141, 145, 150, 151, 161, 265, 281, 300, 312, 342, 346, 346, 359, 363, 371, 386, 390, 613, 626, 641, 659, 663, 672, 672, 688, 708, 719, 722, 728, 733, 737, 738, 744, 744, 759, 764, 784, 1467, 1480, 1486, 1506, 1506, 1507, 1508, 1512, 1522, 1526, 1526, 1563, 1583, 1588, 1588, 1590], "ζ = 1/4*": [27, 27, 42, 60, 64, 66, 69, 75, 81, 86, 87, 87, 89, 90, 93, 102, 102, 105, 105, 109, 111, 112, 116, 116, 117, 121, 121, 126, 132, 134, 136, 138, 143, 148, 153, 158, 262, 274, 311, 319, 339, 342, 344, 347, 364, 383, 387, 391, 620, 628, 641, 651, 656, 660, 668, 683, 709, 721, 727, 730, 735, 738, 743, 744, 750, 761, 766, 781, 1468, 1476, 1491, 1506, 1506, 1506, 1507, 1507, 1524, 1529, 1532, 1557, 1585, 1586, 1590, 1590], "ζ = 1/2": [49, 49, 50, 50, 68, 68, 74, 74, 81, 81, 85, 85, 89, 89, 95, 95, 104, 104, 107, 107, 111, 111, 115, 115, 123, 123, 128, 128, 129, 129, 138, 138, 140, 140, 155, 155, 265, 265, 327, 327, 334, 334, 341, 341, 375, 375, 393, 393, 635, 635, 636, 636, 659, 659, 661, 661, 724, 724, 724, 724, 739, 739, 744, 744, 760, 760, 774, 774, 1472, 1472, 1498, 1498, 1506, 1506, 1507, 1507, 1528, 1528, 1545, 1545, 1585, 1585, 1591, 1591]}, "(0, ζ, 0)": {"ζ = 0": [0, 0, 0, 59, 60, 65, 73, 74, 85, 85, 88, 89, 90, 91, 92, 101, 102, 102, 103, 104, 112, 115, 116, 119, 119, 121, 122, 125, 136, 139, 141, 141, 145, 150, 151, 152, 265, 282, 300, 312, 343, 346, 346, 359, 363, 371, 386, 390, 613, 641, 657, 659, 663, 672, 672, 688, 708, 719, 722, 728, 733, 737, 738, 744, 744, 756, 759, 764, 1467, 1480, 1486, 1500, 1506, 1507, 1508, 1512, 1522, 1526, 1531, 1563, 1583, 1588, 1588, 1590], "ζ = 1/4*": [35, 36, 56, 66, 67, 72, 73, 81, 82, 84, 84, 91, 91, 94, 94, 94, 98, 99, 99, 107, 109, 114, 114, 115, 121, 125, 125, 126, 131, 138, 140, 140, 143, 148, 150, 151, 288, 291, 310, 319, 342, 350, 353, 368, 378, 378, 384, 399, 618, 641, 661, 662, 676, 679, 683, 692, 697, 705, 714, 722, 735, 742, 747, 747, 750, 753, 754, 758, 1469, 1478, 1481, 1489, 1501, 1506, 1509, 1515, 1528, 1531, 1552, 1565, 1582, 1583, 1585, 1586], "ζ = 1/2": [64, 64, 65, 65, 76, 76, 77, 77, 84, 84, 84, 84, 91, 91, 97, 97, 98, 98, 100, 100, 109, 109, 109, 109, 124, 124, 127, 127, 135, 135, 138, 138, 140, 140, 153, 153, 302, 302, 316, 316, 354, 354, 373, 373, 382, 382, 397, 397, 630, 630, 669, 669, 681, 681, 693, 693, 702, 702, 712, 712, 743, 743, 745, 745, 751, 751, 753, 753, 1476, 1476, 1478, 1478, 1504, 1504, 1512, 1512, 1537, 1537, 1567, 1567, 1579, 1579, 1579, 1579]}, "(0, 0, ζ)": {"ζ = 0": [0, 0, 0, 59, 61, 65, 73, 74, 85, 85, 88, 89, 90, 91, 92, 101, 102, 103, 104, 107, 111, 112, 116, 117, 119, 119, 121, 125, 132, 136, 139, 141, 145, 147, 151, 163, 265, 281, 300, 312, 342, 346, 346, 359, 364, 371, 386, 390, 626, 641, 657, 659, 663, 671, 672, 688, 708, 719, 728, 728, 733, 737, 738, 741, 744, 744, 759, 764, 1467, 1486, 1500, 1506, 1506, 1507, 1508, 1512, 1514, 1526, 1531, 1540, 1583, 1588, 1590, 1591], "ζ = 1/4*": [20, 20, 32, 52, 54, 69, 74, 79, 83, 86, 87, 89, 89, 93, 94, 94, 100, 101, 104, 107, 108, 108, 113, 116, 121, 123, 126, 128, 132, 135, 137, 143, 147, 148, 151, 161, 271, 292, 301, 308, 332, 339, 352, 367, 367, 369, 384, 386, 628, 638, 657, 659, 664, 671, 672, 685, 712, 721, 727, 727, 735, 735, 736, 741, 743, 743, 761, 764, 1469, 1482, 1502, 1506, 1506, 1507, 1507, 1510, 1516, 1524, 1534, 1540, 1584, 1587, 1590, 1591], "ζ = 1/2": [38, 38, 38, 38, 63, 63, 78, 78, 78, 78, 88, 88, 96, 96, 97, 97, 98, 98, 98, 98, 106, 106, 115, 115, 124, 124, 131, 131, 132, 132, 139, 139, 149, 149, 156, 156, 287, 287, 311, 311, 323, 323, 363, 363, 376, 376, 378, 378, 633, 633, 659, 659, 667, 667, 678, 678, 720, 720, 724, 724, 735, 735, 739, 739, 742, 742, 763, 763, 1475, 1475, 1506, 1506, 1506, 1506, 1507, 1507, 1520, 1520, 1537, 1537, 1585, 1585, 1591, 1591]}}, "density_of_states": {"bin_width_cm-1": 100, "percent_of_modes": [21, 22, 2, 12, 0, 0, 10, 14, 0, 0, 0, 0, 0, 0, 5, 14]}, "mean_frequency_cm-1": 553, "mean_frequency_by_element_cm-1": {"K": 106, "Zn": 129, "H": 883}, "debye_temperature_of_the_mean_frequency_K": 1061, "widest_gap_cm-1": 683, "branch_groups": [{"branches": 36, "range_cm-1": [0, 163], "kinetic_energy_percent": {"K": 66, "Zn": 32}}, {"branches": 12, "range_cm-1": [262, 401], "kinetic_energy_percent": {"H": 99}}, {"branches": 20, "range_cm-1": [613, 784], "kinetic_energy_percent": {"H": 98}}, {"branches": 12, "range_cm-1": [1467, 1568], "kinetic_energy_percent": {"H": 99}}, {"branches": 4, "range_cm-1": [1579, 1591], "kinetic_energy_percent": {"H": 100}}], "zero_point_energy_meV_per_atom": 102.9, "vibrational_free_energy_meV_per_atom": {"50 K": 102, "100 K": 100, "200 K": 87, "298 K": 67, "600 K": -22, "1000 K": -190}, "vibrational_entropy_J_per_K_mol_atoms": {"50 K": 2.9, "100 K": 8.1, "200 K": 16.0, "298 K": 21.8, "600 K": 34.6, "1000 K": 45.7}, "isochoric_heat_capacity_J_per_K_mol_atoms": {"50 K": 5.5, "100 K": 9.5, "200 K": 13.3, "298 K": 15.9, "600 K": 20.4, "1000 K": 22.8}, "isochoric_specific_heat_at_298_K_J_per_g_K": 0.754, "mean_on_site_force_constant_N_per_m": {"K": 29, "Zn": 177, "H": 60}, "rms_displacement_along_one_axis_at_298_K_Å": {"K": 0.155, "Zn": 0.129, "H": 0.215}, "rms_displacement_along_one_axis_at_0_K_Å": {"K": 0.067, "Zn": 0.053, "H": 0.167}, "rms_displacement_by_axis_at_298_K_Å": {"K": {"a": 0.152, "b": 0.156, "c": 0.157}, "Zn": {"a": 0.131, "b": 0.13, "c": 0.128}, "H": {"a": 0.209, "b": 0.217, "c": 0.219}}}, "ground_state": {"method": "r²SCAN", "program": "dft", "energy_above_hull_meV_per_atom": 0, "magnetic_order": "none"}, "notes_on_the_results": {"notes": ["The zone's boundary is listed only where a wave doubles the cell. The softest mode there has 53% of its kinetic energy on K and 45% on Zn, and moves the atoms mostly along a."]}, "run_times": {"this_property": ["r²SCAN single point (28 atoms, 32 k-points): 22 s on 4 vCPUs (AMD EPYC).", "r²SCAN single point, 109 runs: from 8 s (28 atoms, 32 k-points) to 20 s (56 atoms, 16 k-points) on 16 vCPUs (AMD EPYC), summing to 28 min.", "r²SCAN DFPT permittivity and Born charges with their ground state (28 atoms, 24 k-points, further k-points of its own for the field's response): 45 s on 4 vCPUs (Intel Xeon 6975P-C).", "phonopy, phonon spectrum and thermal properties from given force constants (28 atoms): 8 s on 4 vCPUs (AMD EPYC).", "phonopy, phonon density of states from given force constants (28 atoms): 4 s on 4 vCPUs (AMD EPYC).", "phonopy, phonon dispersion from given force constants (28 atoms): 3 s on 4 vCPUs (AMD EPYC).", "Together these used 7.5 vCPU-hours."]}}